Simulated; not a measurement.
{"formula": "HfF4", "space_group": "P4_2/m", "property": "Bader charges", "method": {"name": "r²SCAN, with Bader's analysis of the density", "program": "our DFT code", "known_error": "In our tests on over 100 crystals, our DFT code's and VASP's mean charges of an element differed by 0.01 e in the median, and by about 0.3 e at most, in perchlorates, where our DFT code's match a calculation with all the electrons."}, "notes": ["A Bader charge is not an oxidation state: in a salt it's usually smaller, and in an alloy it also counts how the atoms share the space.", "Our own script averages the atoms' charges, and gives any maximum of the density on a bond between two like atoms of a non-metal or metalloid to those atoms.", "The values leave out spin–orbit coupling.", "The remaining notes are on the crystal's structure and ground state.", "The gap of a halide in r²SCAN is typically 25 to 35% too narrow, by our tests."], "values": {"mean_charges_e": {"Hf": 2.97, "F": -0.74}, "mean_basin_volumes_Å3": {"Hf": 9.1, "F": 12.4}}, "structure": {"cell": {"a": 7.867, "c": 7.681}, "sites": [["Hf", "8k", 0.1805, 0.3174, 0.2302], ["F", "4i", 0, 0.5, 0.2986], ["F", "4j", 0.1645, 0.4615, 0], ["F", "4j", 0.2084, 0.1717, 0], ["F", "4j", 0.3182, 0.8049, 0], ["F", "8k", 0.0597, 0.7885, 0.193], ["F", "8k", 0.2967, 0.5629, 0.2873]], "relaxed_in": "r²SCAN", "starting_structure": "a calculated one from the Materials Cloud three-dimensional crystals database, as copied in the data set Massive Atomic Diversity"}, "ground_state": {"method": "r²SCAN", "program": "our DFT code", "energy_above_hull_meV_per_atom": 0, "magnetic_order": "none"}, "run_times": {"this_property": ["Our DFT code, r²SCAN single point with Bader charges (40 atoms, 96 k-points): 25 s on 16 vCPUs (AMD EPYC)."]}}